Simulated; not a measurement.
{"series": "Core levels of the products of the adsorption of AcOH on bare HfO₂", "what_changes": "its form and face", "about": "These values are gathered from the members' own records, and the series may have further members that aren't given here. A pair of members is compared in the methods that have both. The methods disagree on it if two put it in opposite orders, each by more than any stated margin, and it's otherwise too close to tell if one is within that margin. Signs are counted likewise. A percentage is null where the mean size is within the margin. Agreement between methods doesn't show that they're right.", "quantities": [{"quantity": "O 1s binding energy from the clean face's vacuum level, in eV", "methods_and_checks": ["Plane-wave PAW DFT in VASP 6.6.1, as the difference of total energies with and without a core hole, corrected on a surface for the hole's periodic images. Each functional takes the same structure, which r²SCAN+rVV10 in our DFT code relaxed, mostly from a learned potential's proposal. Each element's binding energies are tied to one measured line, so the functionals' agreement on their size shows little, and it's their changes between members that test them. The runs have a frozen core, and on our test molecules r²SCAN's 2p shifts of Al, Si, P and S were on average 6 to 7% larger than all-electron PySCF's, by up to 0.6 eV, and some metals' were off by as large a share or more. A small shift whose initial- and final-state parts nearly cancel can be off by a larger one. A member with unlike atoms of an element gives the sort that its note names. Unless the quantity names an element, that atom can be of another element from one member to the next, as the one that binds comes first. Outside metals each face has its own zero, its vacuum level, so a change of binding energy between faces includes that of their potentials, and spectra wouldn't show it as it stands. Members can differ in their site and coverage, and their own records have the known errors."], "members": [{"member": "bare monoclinic HfO₂(-111)", "note": "1s of O in C2H3O2, bonded to C, and to Hf of the surface; its sort is unchecked against measurements", "r²SCAN": 537.28, "HSE06": 537.25, "PBEsol": 537.33}, {"member": "bare monoclinic HfO₂(001)", "note": "1s of O in OH, bonded to H, and to 2 Hf of the surface; its sort is unchecked against measurements", "r²SCAN": 537.14, "HSE06": 537.12, "PBEsol": 537.19}, {"member": "bare amorphous HfO₂", "note": "1s of O in C2H3O2, bonded to C, and to Hf of the surface; its sort is unchecked against measurements", "r²SCAN": 537.11, "HSE06": 537.08, "PBEsol": 537.18}]}, {"quantity": "shift from free AcOH's O bonded to C, in eV", "methods_and_checks": ["Plane-wave PAW DFT in VASP 6.6.1, as the difference of total energies with and without a core hole, corrected on a surface for the hole's periodic images. Each functional takes the same structure, which r²SCAN+rVV10 in our DFT code relaxed, mostly from a learned potential's proposal. Each element's binding energies are tied to one measured line, so the functionals' agreement on their size shows little, and it's their changes between members that test them. The runs have a frozen core, and on our test molecules r²SCAN's 2p shifts of Al, Si, P and S were on average 6 to 7% larger than all-electron PySCF's, by up to 0.6 eV, and some metals' were off by as large a share or more. A small shift whose initial- and final-state parts nearly cancel can be off by a larger one. A member with unlike atoms of an element gives the sort that its note names. Unless the quantity names an element, that atom can be of another element from one member to the next, as the one that binds comes first. Outside metals each face has its own zero, its vacuum level, so a change of binding energy between faces includes that of their potentials, and spectra wouldn't show it as it stands. Members can differ in their site and coverage, and their own records have the known errors."], "members": [{"member": "bare monoclinic HfO₂(-111)", "note": "1s of O in C2H3O2, bonded to C, and to Hf of the surface; counted from free AcOH's O bonded to C; its sort is unchecked against measurements", "r²SCAN": -0.91, "HSE06": -0.94, "PBEsol": -0.93}, {"member": "bare monoclinic HfO₂(001)", "note": "1s of O in C2H3O, bonded to C, and to Hf of the surface; counted from free AcOH's O bonded to C; its sort is unchecked against measurements", "r²SCAN": -0.05, "HSE06": -0.07, "PBEsol": -0.11}, {"member": "bare amorphous HfO₂", "note": "1s of O in C2H3O2, bonded to C, and to Hf of the surface; counted from free AcOH's O bonded to C; its sort is unchecked against measurements", "r²SCAN": -1.08, "HSE06": -1.11, "PBEsol": -1.08}], "agreement": {"margin": 0.1, "all methods": {"on_each_member's_sign": {"agree": 2, "disagree": 0, "too_close_to_tell": 1}, "on_each_pair's_order": {"agree": 3, "disagree": 0}}, "HSE06 against r²SCAN": {"on_each_member's_sign": {"agree": 2, "disagree": 0, "too_close_to_tell": 1}, "on_each_pair's_order": {"agree": 3, "disagree": 0}, "mean_difference": -0.0267, "mean_absolute_difference_as_percent_of_the_mean_size": 3.9, "mean_absolute_difference_in_changes_between_members_as_percent_of_their_mean_size": 1.0}, "PBEsol against r²SCAN": {"on_each_member's_sign": {"agree": 2, "disagree": 0, "too_close_to_tell": 1}, "on_each_pair's_order": {"agree": 3, "disagree": 0}, "mean_difference": -0.0267, "mean_absolute_difference_as_percent_of_the_mean_size": 3.9, "mean_absolute_difference_in_changes_between_members_as_percent_of_their_mean_size": 5.8}}}, {"quantity": "C 1s binding energy from the clean face's vacuum level, in eV", "methods_and_checks": ["Plane-wave PAW DFT in VASP 6.6.1, as the difference of total energies with and without a core hole, corrected on a surface for the hole's periodic images. Each functional takes the same structure, which r²SCAN+rVV10 in our DFT code relaxed, mostly from a learned potential's proposal. Each element's binding energies are tied to one measured line, so the functionals' agreement on their size shows little, and it's their changes between members that test them. The runs have a frozen core, and on our test molecules r²SCAN's 2p shifts of Al, Si, P and S were on average 6 to 7% larger than all-electron PySCF's, by up to 0.6 eV, and some metals' were off by as large a share or more. A small shift whose initial- and final-state parts nearly cancel can be off by a larger one. A member with unlike atoms of an element gives the sort that its note names. Unless the quantity names an element, that atom can be of another element from one member to the next, as the one that binds comes first. Outside metals each face has its own zero, its vacuum level, so a change of binding energy between faces includes that of their potentials, and spectra wouldn't show it as it stands. Members can differ in their site and coverage, and their own records have the known errors."], "members": [{"member": "bare monoclinic HfO₂(-111)", "note": "1s of C in C2H3O2, bonded to 2 O and C; its own record has a doubt; its sort is unchecked against measurements. Its energy was slow to settle, probably as electrons drifted into a level that the hole pulls down, so every functional's value may include some or all of that transfer.", "r²SCAN": 293.99, "HSE06": 294.3, "PBEsol": 293.83}, {"member": "bare monoclinic HfO₂(001)", "note": "1s of C in C2H3O, bonded to O and C, and to O of the surface; its own record has a doubt; its sort is unchecked against measurements. Its energy was slow to settle, probably as electrons drifted into a level that the hole pulls down, so every functional's value may include some or all of that transfer.", "HSE06": 295.3, "PBEsol": 294.74}, {"member": "bare amorphous HfO₂", "note": "1s of C in C2H3O2, bonded to 2 O and C; its own record has a doubt; its sort is unchecked against measurements. Its energy was slow to settle, probably as electrons drifted into a level that the hole pulls down, so every functional's value may include some or all of that transfer.", "r²SCAN": 293.93, "HSE06": 294.19, "PBEsol": 293.82}]}, {"quantity": "shift from free AcOH's C bonded to 2 O and C, in eV", "methods_and_checks": ["Plane-wave PAW DFT in VASP 6.6.1, as the difference of total energies with and without a core hole, corrected on a surface for the hole's periodic images. Each functional takes the same structure, which r²SCAN+rVV10 in our DFT code relaxed, mostly from a learned potential's proposal. Each element's binding energies are tied to one measured line, so the functionals' agreement on their size shows little, and it's their changes between members that test them. The runs have a frozen core, and on our test molecules r²SCAN's 2p shifts of Al, Si, P and S were on average 6 to 7% larger than all-electron PySCF's, by up to 0.6 eV, and some metals' were off by as large a share or more. A small shift whose initial- and final-state parts nearly cancel can be off by a larger one. A member with unlike atoms of an element gives the sort that its note names. Unless the quantity names an element, that atom can be of another element from one member to the next, as the one that binds comes first. Outside metals each face has its own zero, its vacuum level, so a change of binding energy between faces includes that of their potentials, and spectra wouldn't show it as it stands. Members can differ in their site and coverage, and their own records have the known errors."], "members": [{"member": "bare monoclinic HfO₂(-111)", "note": "1s of C in C2H3O2, bonded to 2 O and C; counted from free AcOH's C bonded to 2 O and C; its own record has a doubt; its sort is unchecked against measurements. Its energy was slow to settle, probably as electrons drifted into a level that the hole pulls down, so every functional's value may include some or all of that transfer.", "r²SCAN": -1.27, "HSE06": -1.17, "PBEsol": -1.34}, {"member": "bare monoclinic HfO₂(001)", "note": "1s of C in C2H3O, bonded to O and C, and to O of the surface; counted from free AcOH's C bonded to 2 O and C; its own record has a doubt; its sort is unchecked against measurements. Its energy was slow to settle, probably as electrons drifted into a level that the hole pulls down, so every functional's value may include some or all of that transfer.", "HSE06": -0.18, "PBEsol": -0.42}, {"member": "bare amorphous HfO₂", "note": "1s of C in C2H3O2, bonded to 2 O and C; counted from free AcOH's C bonded to 2 O and C; its own record has a doubt; its sort is unchecked against measurements. Its energy was slow to settle, probably as electrons drifted into a level that the hole pulls down, so every functional's value may include some or all of that transfer.", "r²SCAN": -1.33, "HSE06": -1.29, "PBEsol": -1.35}]}, {"quantity": "shift from free AcOH's C bonded to 3 H and C, in eV", "methods_and_checks": ["Plane-wave PAW DFT in VASP 6.6.1, as the difference of total energies with and without a core hole, corrected on a surface for the hole's periodic images. Each functional takes the same structure, which r²SCAN+rVV10 in our DFT code relaxed, mostly from a learned potential's proposal. Each element's binding energies are tied to one measured line, so the functionals' agreement on their size shows little, and it's their changes between members that test them. The runs have a frozen core, and on our test molecules r²SCAN's 2p shifts of Al, Si, P and S were on average 6 to 7% larger than all-electron PySCF's, by up to 0.6 eV, and some metals' were off by as large a share or more. A small shift whose initial- and final-state parts nearly cancel can be off by a larger one. A member with unlike atoms of an element gives the sort that its note names. Unless the quantity names an element, that atom can be of another element from one member to the next, as the one that binds comes first. Outside metals each face has its own zero, its vacuum level, so a change of binding energy between faces includes that of their potentials, and spectra wouldn't show it as it stands. Members can differ in their site and coverage, and their own records have the known errors."], "members": [{"member": "bare monoclinic HfO₂(-111)", "note": "1s of C in C2H3O2, bonded to 3 H and C; counted from free AcOH's C bonded to 3 H and C; its sort is unchecked against measurements", "r²SCAN": -1.06, "HSE06": -1.05, "PBEsol": -1.08}, {"member": "bare monoclinic HfO₂(001)", "note": "1s of C in C2H3O, bonded to 3 H and C; counted from free AcOH's C bonded to 3 H and C; its sort is unchecked against measurements", "r²SCAN": -0.44, "HSE06": -0.43, "PBEsol": -0.49}, {"member": "bare amorphous HfO₂", "note": "1s of C in C2H3O2, bonded to 3 H and C; counted from free AcOH's C bonded to 3 H and C; its sort is unchecked against measurements", "r²SCAN": -1.03, "HSE06": -1.02, "PBEsol": -1.03}], "agreement": {"margin": 0.1, "all methods": {"on_each_member's_sign": {"agree": 3, "disagree": 0}, "on_each_pair's_order": {"agree": 2, "disagree": 0, "too_close_to_tell": 1}}, "HSE06 against r²SCAN": {"on_each_member's_sign": {"agree": 3, "disagree": 0}, "on_each_pair's_order": {"agree": 2, "disagree": 0, "too_close_to_tell": 1}, "mean_difference": 0.01, "mean_absolute_difference_as_percent_of_the_mean_size": 1.2, "mean_absolute_difference_in_changes_between_members_as_percent_of_their_mean_size": 0.0}, "PBEsol against r²SCAN": {"on_each_member's_sign": {"agree": 3, "disagree": 0}, "on_each_pair's_order": {"agree": 2, "disagree": 0, "too_close_to_tell": 1}, "mean_difference": -0.0233, "mean_absolute_difference_as_percent_of_the_mean_size": 2.8, "mean_absolute_difference_in_changes_between_members_as_percent_of_their_mean_size": 8.1}}}, {"quantity": "shift from the substrate's own line, of a surface atom that the species has changed, in eV", "methods_and_checks": ["Plane-wave PAW DFT in VASP 6.6.1, as the difference of total energies with and without a core hole, corrected on a surface for the hole's periodic images. Each functional takes the same structure, which r²SCAN+rVV10 in our DFT code relaxed, mostly from a learned potential's proposal. Each element's binding energies are tied to one measured line, so the functionals' agreement on their size shows little, and it's their changes between members that test them. The runs have a frozen core, and on our test molecules r²SCAN's 2p shifts of Al, Si, P and S were on average 6 to 7% larger than all-electron PySCF's, by up to 0.6 eV, and some metals' were off by as large a share or more. A small shift whose initial- and final-state parts nearly cancel can be off by a larger one. A member with unlike atoms of an element gives the sort that its note names. Unless the quantity names an element, that atom can be of another element from one member to the next, as the one that binds comes first. Outside metals each face has its own zero, its vacuum level, so a change of binding energy between faces includes that of their potentials, and spectra wouldn't show it as it stands. Members can differ in their site and coverage, and their own records have the known errors."], "members": [{"member": "bare monoclinic HfO₂(-111)", "note": "4f7/2 of surface Hf bonded to 6 O, and to O of the species; its sort is unchecked against measurements", "r²SCAN": -0.01, "HSE06": 0.01, "PBEsol": -0.02}, {"member": "bare monoclinic HfO₂(001)", "note": "4f7/2 of surface Hf bonded to 5 O, and to O of the species; its sort is unchecked against measurements", "r²SCAN": -0.11, "HSE06": -0.11, "PBEsol": -0.08}, {"member": "bare amorphous HfO₂", "note": "4f7/2 of surface Hf bonded to 5 O, and to O of the species; its sort is unchecked against measurements", "r²SCAN": 0.25, "HSE06": 0.27, "PBEsol": 0.23}], "agreement": {"margin": 0.1, "all methods": {"on_each_member's_sign": {"agree": 1, "disagree": 0, "too_close_to_tell": 2}, "on_each_pair's_order": {"agree": 2, "disagree": 0, "too_close_to_tell": 1}}, "HSE06 against r²SCAN": {"on_each_member's_sign": {"agree": 2, "disagree": 0, "too_close_to_tell": 1}, "on_each_pair's_order": {"agree": 2, "disagree": 0, "too_close_to_tell": 1}, "mean_difference": 0.0133, "mean_absolute_difference_as_percent_of_the_mean_size": 10.8, "mean_absolute_difference_in_changes_between_members_as_percent_of_their_mean_size": 5.6}, "PBEsol against r²SCAN": {"on_each_member's_sign": {"agree": 1, "disagree": 0, "too_close_to_tell": 2}, "on_each_pair's_order": {"agree": 2, "disagree": 0, "too_close_to_tell": 1}, "mean_difference": 0.0, "mean_absolute_difference_as_percent_of_the_mean_size": 16.2, "mean_absolute_difference_in_changes_between_members_as_percent_of_their_mean_size": 13.9}}}]}